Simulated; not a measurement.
{"formula": "LaMgNiFeO6", "space_group": "Pc", "property": "relaxed structure and formation energy", "method": {"name": "r²SCAN+U (U = 2.4 eV on Ni and 2.5 eV on Fe)", "program": "dft", "known_error": "On oxides and halides with a U in our tests, it missed measured formation enthalpies by 0.03 eV per atom and volumes by 1% on average. Its competing phases and elements may have used any of our builds. Put on one zero, their energies agreed within 0.13 meV per atom in nine of ten, but about one magnetic run in fifty ended in another state."}, "notes": ["A learned potential took the relaxation's first steps, and DFT finished it. No distortion of lower symmetry was looked for, except any that an order of spins or orbitals brings, so the crystal may be unstable against one.", "The hull is built from a list of measured and predicted phases of these elements, in the same method. Most of those were relaxed by a learned potential and then loosely by DFT, which in a few left the potential's cell as it was.", "The energies of the metals with a U, and of O₂, F₂ and Cl₂, each have a shift that is fitted to measured formation enthalpies.", "A label such as O1 counts that element's sites, in the structure's order.", "Our list of phases has no other structure of this formula, so none was compared.", "The relaxed crystal is itself among the listed phases, one from the Materials Project.", "r²SCAN+U can choose the wrong magnetic order, or give one to a crystal that really has none."], "caution": "Some of these results are doubtful; see the notes after them.", "structure": {"cell": {"a": 5.261, "b": 5.4, "c": 9.186, "beta": 125.25}, "sites": [["La", "2a", 0, 0.2201, 0], ["Mg", "2a", 0.4639, 0.3076, 0.4985], ["Ni", "2a", 0.2415, 0.2462, 0.7486], ["Fe", "2a", 0.7465, 0.253, 0.2524], ["O", "2a", 0.0296, 0.4931, 0.805], ["O", "2a", 0.0966, 0.0554, 0.3065], ["O", "2a", 0.4395, 0.486, 0.2031], ["O", "2a", 0.5017, 0.0394, 0.6934], ["O", "2a", 0.5702, 0.2942, 0.0081], ["O", "2a", 0.8584, 0.2344, 0.4918]], "relaxed_in": "r²SCAN+U (U = 2.4 eV on Ni and 2.5 eV on Fe)", "before_relaxation": {"source": "a calculated one from the Alexandria database", "space_group": "Pc", "cell": {"a": 5.307, "b": 5.447, "c": 9.285, "beta": 124.84}, "sites": [["La", "2a", 0, 0.2166, 0], ["Mg", "2a", 0.4633, 0.3072, 0.4987], ["Ni", "2a", 0.2414, 0.248, 0.7486], ["Fe", "2a", 0.7446, 0.2517, 0.2527], ["O", "2a", 0.0328, 0.4892, 0.8067], ["O", "2a", 0.1031, 0.0527, 0.3068], ["O", "2a", 0.4265, 0.4872, 0.1975], ["O", "2a", 0.4956, 0.0456, 0.6918], ["O", "2a", 0.569, 0.2974, 0.0039], ["O", "2a", 0.8581, 0.2304, 0.4953]]}}, "values": {"formation_energy_eV_per_atom": -2.177, "energy_above_hull_meV_per_atom": 117, "band_gap_eV": 0.0, "states_at_fermi_level_per_eV_per_atom": 0.016, "unenhanced_sommerfeld_coefficient_mJ_per_K2_per_mol_of_atoms": 0.04, "density_g_per_cm3": 5.82, "volume_Å3_per_atom": 10.65, "magnetic_order": "ferromagnetic", "kind_of_order_is_decided_in_this_method": true, "net_moment_μB_per_formula_unit": 5.0, "dimensions_of_bonding": 3, "is_polar": true, "nearest_neighbours_Å": {"Fe–O": 1.87, "Ni–O": 1.96, "Mg–O": 2.15, "La–O": 2.34}, "neighbours": {"La": "12 O at 2.34 to 3.13 Å", "Mg": "8 O (6 at 2.15 to 2.25 and 2 at 2.81 to 2.85 Å) [1 more O at 3.18 Å]", "Ni": "6 O at 1.96 to 2.04 Å [NiO₆ octahedron, angles 80 to 97°]", "Fe": "6 O at 1.87 to 1.93 Å [FeO₆ octahedron, angles 81 to 98°]", "O1 and O5": "1 Fe at 1.87 to 1.88 Å, 1 Ni at 1.99 to 2.00 Å, 1 Mg at 2.20 to 2.21 Å and 1 La at 2.34 to 2.39 Å", "O2 and O4": "1 Fe at 1.91 to 1.93 Å, 1 Ni at 2.00 to 2.04 Å, 1 Mg at 2.18 to 2.22 Å and 2 La at 2.58 to 2.71 Å", "O3": "1 Fe at 1.88 Å, 1 Ni at 1.96 Å (Fe–O–Ni 158°), 2 Mg at 2.25 and 2.81 Å and 1 La at 2.43 Å", "O6": "1 Fe at 1.92 Å, 1 Ni at 2.04 Å, 1 Mg at 2.15 Å and 2 La at 2.55 and 3.03 Å"}, "shortest_distances_of_other_pairs_Å": {"Mg–Fe": 3.05, "Mg–Ni": 3.06, "La–Ni": 3.13, "La–Fe": 3.16, "La–Mg": 3.54, "Ni–Fe": 3.72}, "lowest_mixture_of_other_formulas": [{"formula": "LaFeO3", "space_group": "Pnma", "share_of_atoms": 0.5, "formation_energy_eV_per_atom": -2.848, "structure_is_from": "the Materials Project"}, {"formula": "Mg4Ni3O8", "space_group": "I4/mmm", "share_of_atoms": 0.375, "formation_energy_eV_per_atom": -2.152, "structure_is_from": "our own calculations"}, {"formula": "O2", "share_of_atoms": 0.071}, {"formula": "Ni7O8", "space_group": "Fm-3m", "share_of_atoms": 0.054, "formation_energy_eV_per_atom": -1.166, "structure_is_from": "our own calculations"}], "energy_above_that_mixture_meV_per_atom": 117}, "notes_on_the_results": {"notes": ["The states at the Fermi level are averaged over about 0.1 eV. The mesh of k-points doesn't resolve so few, so they and the Sommerfeld coefficient are only rough.", "Through its 12 O, La shares faces with 4 Mg, 4 Ni and 4 Fe, an edge with 1 Mg, and corners with 12 La and 1 Mg. Through its 8 O, Mg shares faces with 4 La, 1 Ni and 1 Fe, edges with 1 La, 2 Ni and 2 Fe, and corners with 1 La, 4 Mg, 1 Ni and 1 Fe. Through its 6 O, Ni shares faces with 4 La and 1 Mg, edges with 2 Mg, and corners with 1 Mg and 6 Fe. Through its 6 O, Fe shares faces with 4 La and 1 Mg, edges with 2 Mg, and corners with 1 Mg and 6 Ni.", "The formation energy is relative to double hcp La, hcp Mg, Ni's fitted energy, Fe's fitted energy and O₂'s fitted energy.", "The gap depends on the magnetic order: on the k-points of the final runs in r²SCAN+U, an order with opposed spins at +19.2 meV per Ni or Fe atom has a gap of about 0.6 eV, where the given order has none.", "Occupations of the d shells' natural orbitals, out of 1 for each spin, with U = 2.5 eV on Fe and 2.4 eV on Ni: Ni, majority 1.00 × 2, 0.99, 0.93, 0.91 and minority 0.99 × 3, 0.20, 0.18; Fe, majority 0.99 × 3, 0.81, 0.79 and minority 0.36, 0.35, 0.19, 0.17 × 2.", "The electrons with a U may settle in several states, and this is the lowest that a search found in this cell.", "Any gap is under 0.05 eV, as the valence and conduction bands touch or nearly do. They are at most 0.01 eV apart.", "The crystal comes out as a metal with its U, which suits insulators: a U favours moments, and an order of charges or orbitals that would open a gap can be missed."]}, "run_times": {"relaxation_and_ground_state": ["The learned potential PET-OMat, first guess at the structure, which DFT may not use (20 atoms): 8 s on 4 vCPUs (Intel Xeon).", "r²SCAN+U single point, 13 runs (20 atoms, spin-polarised): from 23 s (24 k-points, light settings) to 55 s (48 k-points) on 4 vCPUs (AMD EPYC), summing to 7.5 min.", "r²SCAN+U single point, 25 runs: from 12 s (20 atoms, 140 k-points, light settings) to 88 s (40 atoms, 100 k-points, spin-polarised) on 16 vCPUs (AMD EPYC), summing to 15 min.", "r²SCAN+U search for the lowest filling of the orbitals, 2 runs (20 atoms, 12 k-points, spin-polarised, light settings): 29 to 82 s each on 4 vCPUs (AMD EPYC).", "r²SCAN+U relaxation, 5 runs (spin-polarised, 6 steps): from 46 s (20 atoms, 96 k-points) to 88 s (40 atoms, 48 k-points) on 16 vCPUs (AMD EPYC), summing to 5.3 min.", "r²SCAN+U single point with band energies, 5 runs (20 atoms, 420 k-points, spin-polarised): from 42 s (bands at 41 k-points) to 86 s (bands at 315 k-points) on 16 vCPUs (AMD EPYC), summing to 5.3 min.", "Together these used 7.4 vCPU-hours."]}}